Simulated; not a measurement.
{"film": "Ru", "face": "Ru(0001)", "precursor": "Ru(acac)2(CO)2", "co_reactants": ["Si2H6"], "abbreviations": {"Hacac": "acetylacetone (enol), C5H8O2", "acac": "acetylacetonate, C5H7O2"}, "about": "A calculated cycle of thermal atomic layer deposition (ALD), in growth on one face of the film itself, so it says nothing of nucleation on another material. Its values are calculated, and use a measurement only where they say so. The precursor and the process may never have been tried, and volatility wasn't calculated. * marks an adsorbed species, (g) a gas and (s) a solid. Formulas show which atoms are joined, and no multiple bonds.", "caveat": "In rev-vdW-DF2's tests of this slab with Cl, CO and an adatom, a finer k-mesh than the energies' moved an energy of adsorption by up to 0.01 eV (0.5%), a wider cell (where the site was the same) by 0.01 eV (0.6%), and more held layers by 0.07 eV (3.3%), where the percentages are of those energies' mean size.", "series": ["Thermal ALD on Ru(0001) with Si2H6, in which the metal's precursor changes", "Thermal ALD on Ru(0001) from Ru(acac)2(CO)2, in which the co-reactant changes", "Thermal ALD from Ru(acac)2(CO)2 and Si2H6, in which the film or its face changes"], "conditions": "Ru(acac)2(CO)2 at 10 Pa for 2 s, then Si2H6 at 100 Pa for 10 s, each followed by 5 s in vacuum.", "method": {"slab": "The slab was cut from the crystal at rev-vdW-DF2's lattice (a = 2.711, c = 4.276 Å), and is 6.4 Å thick, with its lowest 50% of atoms held.", "dft": "Plane-wave PAW DFT in our DFT code. Each adsorbed fragment and each step was calculated alone on a slab about 11 to 14 Å wide. Learned potentials proposed poses and paths, and rev-vdW-DF2 gave the structures and the adsorbates' harmonic vibrations. r²SCAN+rVV10, optB88-vdW and RPBE are single points on those. optB88-vdW is close kin to rev-vdW-DF2, so their agreement shows little. RPBE has no dispersion, and can leave a molecule unbound on those structures, which acts as a false barrier to its landing, so its kinetics means little for bulky precursors.", "network": "The steps were listed by rule: the loss of each ligand, the scissions of small fragments, chosen transfers of H and of ligands, and the ways to volatile products. A step outside that list may be faster. A metal complex or silane that any of our cycles doses is taken only in the pose in which it lands, even where a step makes it on the face. Some have a form that is lower by 0.2 to about 2 eV, so such a step can be far too slow. A larger ligand breaks down only by the one or two routes that a rough search with the learned potential PET-MAD found easiest, and takes H in one order. That choice matters: for one Ru precursor, adding other cycles' carbon fragments cut the growth 7 to 600 times, and the precursor's own deposition thousands of times.", "rates": "Harmonic transition-state theory, on the adsorbates' own modes less a saddle's lowest, with those under 50 cm⁻¹ raised to that, and ideal gases with their full entropy. There's no tunnelling, and equivalent paths count once. Diffusion and a molecule's landing in its adsorbed state are assumed to have no barrier. An atom joins or leaves a solid, with no barrier, as a bare adatom. On a flat face a lone one usually lies well above the solid, so the last ligand may leave more easily at a real step or island. A metal atom can also do so with one of the face's O, as at a kink, and in a further run with one halogen. Either can give etching, which may or may not be real. Where DFT's layers of a compound film's own elements, or of Al or Zn, gather into islands, atoms also pass straight between those and the solids, which can speed etching as well as growth, though a step's values are a lone adatom's. Other atoms first have to leave theirs.", "simulation": "Our own mean-field rate equations, with 15 sites a nm² and nothing fitted to measurements, ran from the clean face for up to 100 cycles. Residues can go on building up for thousands, so even a growth that isn't marked as still changing may later fall, or stop. By-products never return, one with a metal, Si or B but no C or H leaves no faster than its vapour pressure in that functional allows (where it isn't also a reactant, and the calculated solids and 100 Pa of O2 can make it up; RPBE's is often many powers of ten above the others', and can give false etching), and the face keeps its structure. In a cycle, residues stay on top and block the face, and a solid that their chemical potentials favour is only noted. The precursor was also run by itself, on the steps that all its cycles on this face share, and once more with its metal's carbides, nitrides, oxides and phosphides free to grow and one atomic layer of the film within reach. Any carbon of its own can also become graphite, with no barrier, in a third such run, and in no other. In those three its own O, and its N except on a nitride, are crowded as its other fragments are. No other solid has a surface of its own, so the model can miss the growth of an oxide that ends a real window. The cycles ended sooner only where they repeated exactly, or were very slow to integrate. Any others are marked as still changing if their deposit varied by over 5% plus 0.005 atoms a nm² in the last 30, unless they swing. A swing's mean can depend on the time steps. Si or B that nothing takes up stays adsorbed, so its dose limits itself by assumption. Bare foreign adatoms that are under 1e-20 a site name no solid, unless the face also holds islands of them, or bare carbon chains.", "crowding": "A fragment's binding weakens as in DFT's layers of it, or of one with the same two or more atoms other than H, and steeply beyond the densest, which a small cell can make too sharp for a large ligand. Any other, and NH3, is raised by the layer's spreading pressure times its van der Waals footprint, and if it's volatile by at most its binding. Any attraction in DFT's layers is left out, unless single atoms gather into islands. A gas with a calculated vapour pressure counts as volatile above 1e-4 Pa, a sharp switch that can itself start or stop the growth. Only this cycle's own layers lend their curves, so another cycle on this face may crowd the same fragment differently. A molecule that may lie on top of the layer takes almost no room, so one that evaporates slowly can pile up past a layer. A metal complex's saddle is raised as its reactants are, and any other by the mean of its two sides. There are no hydrogen bonds between unlike species, so NH3 and H2O are hindered too much. In 5678 of our rev-vdW-DF2 calculations of a fragment or a saddle in a layer of another, made after this rule was chosen, the mean rise was 0.52 eV, and 0.80 eV by this rule, whose mean error was 0.50 eV (77% of the rises' mean size). 40% of those layers were of O, CO, Cl or F, and 75% on pure metals. A full layer can jam, since a step's products need their whole size in it, which can give a false lack of growth. Growth can be very sensitive to those sizes: making one residue 7% smaller cut one cycle's a hundredfold, and giving fragments that differ only in H their own sizes, in place of one, moved some onsets by over 200 K, in several functionals alike. The model also assumes that H crowds only H, that bare metal atoms crowd only each other, that a co-reactant's own O, N, halogen, Si, B, Al or Zn species crowd only each other (but for O beside a halide or oxide precursor), and that all the rest crowd each other. In DFT's layers those groups do crowd each other. The assumption stands in for a real layer's defects and for reactions on top of it, so the groups' amounts can add up to more than a real face holds. One further run has a single group. Where a layer was calculated in two cells, and its lone fragment binds more strongly in the wider one than in the narrower, that gain is left out, as is any smaller repulsion."}, "checks_against_measurements": ["This model missed our pass mark against published processes (70% of each outcome right, and temperatures within 50 K, better than guessing their median and 75% in order). So did an earlier version, whose cases guided its changes. It ran at its own doses, on flat faces, and is fitted to no case, but wasn't built blind to any. Growth counted, self-limited or not, at any temperature that the paper tried, unless one foreign solid stayed favoured. The figures are rev-vdW-DF2's. Its new cases are too few for a pass. Of 6 processes that grew the metal, it grew it in 3, but all of those are just old cases with one more dose. In 6 that grew an oxide or a nitride, it grew no metal, but nothing else either. For 7 precursors, its temperatures of decomposition were a mean 219 K from the published ones (42% of the absolute temperature; +162 K with its sign), or 120 K (23%; +40 K) if their carbon can become graphite, against 85 K for guessing their median. Many of the published ones are only upper bounds, and one is disputed. On the old cases, which are no test of the changes, it grew the metal in 19 of the 24 that did (RPBE in 4, and rev-vdW-DF2 in 2 if every adsorbate crowds every other), and wrongly in 3 of the 11 that didn't. It was off by 78 K (16%; +58 K) in 18 lowest reported temperatures of growth, against 47 K for guessing, and by 267 K (50%; +255 K) in 8 of decomposition, or 126 K (24%; +37 K) with graphite, against 86 K. Temperatures outside 50 to 650 °C count as those ends, and without graphite 9 of the 15 precursors didn't decompose below 650 °C. Most of the processes that grew the metal burn the ligands of Ru, Rh or Ir, and none confirms the model's growth from a chloride, or of a silicide or an aluminide.", "Against the tabulated enthalpies of 26 whole reactions of 12 precursors (halides, carbonyls and RuO₄), for each molecule of precursor, the mean absolute error was 1.57 eV (47% of the mean size) in rev-vdW-DF2, 1.59 (47%) in r²SCAN+rVV10, 1.94 (57%) in optB88-vdW and 1.76 (52%) in RPBE. Every one was too far uphill in every method, so the methods' spread doesn't show this error. VASP repeated three of them in all but RPBE, and was a further 0.05 to 0.36 eV uphill (2% to 13% of the error). In rev-vdW-DF2, 93 differences between them of over 0.3 eV (5.1 on average) were 15% off, and 95% had the right sign. So rev-vdW-DF2 missed our pass mark (0.5 eV and 15%). For 3 that burn two precursors' ligands, the mean absolute error was 5.53 eV (8.9% of the mean size) in rev-vdW-DF2, 4.46 (7.1%) in r²SCAN+rVV10, 5.67 (9.1%) in optB88-vdW and 4.88 (7.8%) in RPBE. So rev-vdW-DF2 missed our pass mark (the same).", "Against 15 barriers of small molecules on Ru, Rh, Ir and NiAl, derived from measurements (three are those of functionals that match molecular beams, one of them RPBE), the mean absolute error was 0.41 eV (46% of the mean size) in rev-vdW-DF2, 0.50 (55%) in r²SCAN+rVV10, 0.35 (39%) in optB88-vdW and 0.16 (18%) in RPBE. On average rev-vdW-DF2 put the 7 from the gas 0.56 eV (77%) too low, the 5 splittings on the surface 0.29 eV (31%) too low and the 3 recombinations 0.28 eV (22%) too high. In rev-vdW-DF2, 29 differences between them of over 0.2 eV (0.87 on average) were 58% off, and 86% had the right sign. So rev-vdW-DF2 missed our pass mark (0.2 eV and 25%, with differences under 50% off and 85% right in sign). RPBE met it. Trends between faces are barely tested. No measured case had a halogen, a precursor or a large ligand, or was on Mo or a silicide.", "Against 9 binding energies of H, O and small molecules on Ru, Rh and Ir, derived from measurements, the mean absolute error was 0.33 eV (29% of the mean size) in rev-vdW-DF2, 0.49 (43%) in r²SCAN+rVV10, 0.33 (29%) in optB88-vdW and 0.29 (25%) in RPBE. In rev-vdW-DF2, all of them were too strong. RPBE's error is mostly that of NH₃ and two alkanes, which it binds too weakly or not at all. In rev-vdW-DF2, 7 differences between them of over 0.2 eV (0.61 on average) were 25% off, and 100% had the right sign. So rev-vdW-DF2 missed our pass mark (0.2 eV and 25%, with differences under 50% off and 85% right in sign). Trends between faces are barely tested. No measured case had a halogen, a precursor or a large ligand, or was on Mo or a compound."], "this_network": {"fragments": 70, "steps": {"with a saddle": 95, "with no saddle on their lowest proposed path": 3, "with an estimated top": 2, "dropped, since a fragment of theirs falls apart by itself": 4}, "layers": 14}, "how_steps_are_given": "Each functional's list is the reaction energy and the barrier (electronic, in eV), and log10 of the rate constant per second at 200, 300 and 400 °C. All are for the bare face, and count from reactants that lie apart, so crowding changes them. A rate is the constant times each reactant's coverage, and a landing's is for one site at its dose's pressure. The bonds and the prefactor are rev-vdW-DF2's, and the prefactor goes with the electronic barrier at 300 °C. The lists of fastest steps rank only scissions, chosen transfers and desorption, and not additions or most other reverse steps, which may be faster.", "cycle": {"simulation": "rev-vdW-DF2's at 400 °C", "outcome": "no growth of Ru, with solid SiC favoured", "route": "A closed route for one unit of film, which doesn't run at any useful rate. It's pieced together from the commonest steps in any of that simulation's cycles, with a preference for taking up a co-reactant and for ordinary by-products. On balance this route takes up no Si2H6.", "net": {"reaction": "Ru(acac)2(CO)2(g) → Ru(s) + 3 C2H2(g) + 6 CO(g) + 4 H2(g)", "electronic energy, and free energy at 200, 300 and 400 °C with each gas at 1 bar, in eV": {"rev-vdW-DF2": [15.61, 5.59, 3.83, 2.06], "r²SCAN+rVV10": [16.95, 6.94, 5.17, 3.4], "optB88-vdW": [15.3, 5.28, 3.51, 1.75], "RPBE": [13.46, 3.44, 1.68, -0.09]}, "agreement": "The functionals agree on the sign at 300 °C, where they differ by up to 3.49 eV, or 98% of its mean size.", "by_other_methods": {"about": "Enthalpy at 298 K, partly from measurement. The gases and the solid's free atoms are in each method, in Gaussians, with rev-vdW-DF2's vibrations. The atoms condense by their elements' measured enthalpies of sublimation (CRC Handbook, 2000), and a compound forms from its elements in rev-vdW-DF2. It has no spin–orbit coupling, whose lowering of a heavy atom would put deposition further downhill. No rate or simulation uses it. Against the tabulated enthalpies of 12 reductions of gaseous halides and oxides by H₂, the mean absolute error was 0.46 eV (20% of the mean size) in ωB97M-V, 0.55 (23%) in ωB97M(2) and 0.35 (15%) in CCSD(T). So ωB97M-V missed our pass mark (0.5 eV and 15%). On the 26 reactions by which the slabs' methods were checked, the mean absolute error was 0.72 eV (21% of the mean size) in ωB97M-V, 0.85 (25%) in ωB97M(2) and 0.32 (9.4%) in CCSD(T). On the 3 that burn ligands, the mean absolute error was 1.68 eV (2.7% of the mean size) in ωB97M-V, 1.68 (2.7%) in ωB97M(2) and 0.32 (2.1%) in CCSD(T) (on the 1 that gave a value). No scored case had Rh or Ir.", "enthalpy_at_25_°C_eV": {"CCSD(T)": 11.45, "ωB97M-V": 11.78, "ωB97M(2)": 12.22}}}, "doses": [{"dose": "Ru(acac)2(CO)2", "sum": "Ru(acac)2(CO)2(g) → Ru(s) + 3 C2H2(g) + 6 CO(g) + 4 H2(g)", "steps": [{"step": "Ru(acac)2(CO)2(g) → Ru(acac)2(CO)2*", "rev-vdW-DF2": [-2.88, 0.0, 3.6, 3.6, 3.6], "r²SCAN+rVV10": [-3.7, 0.0, 3.6, 3.6, 3.6], "optB88-vdW": [-2.76, 0.0, 3.6, 3.6, 3.6], "RPBE": [0.52, 0.52, -9.6, -8.7, -8.1]}, {"step": "Ru(acac)2(CO)2* → Ru(CH3C(O)CHC(CH2)O)(acac)(CO)2* + H*", "rev-vdW-DF2": [-1.63, 0.04, 13.0, 13.1, 13.1], "r²SCAN+rVV10": [-1.8, 0.05, 13.0, 13.1, 13.1], "optB88-vdW": [-1.52, 0.07, 13.0, 13.0, 13.0], "RPBE": [-0.78, 0.06, 13.0, 13.0, 13.1], "bonds_at_the_saddle": "C–H 1.41 Å", "log10_prefactor": 13.4}, {"step": "Ru(CH3C(O)CHC(CH2)O)(acac)(CO)2* → Ru(acac)(CO)2* + CH3C(O)CHC(CH2)O*", "note": "Its lowest proposed path had no saddle. Any further barrier is the height of a pose on that path over the lowest one.", "rev-vdW-DF2": [-0.63, 0.51, 7.4, 8.4, 9.0], "r²SCAN+rVV10": [-0.58, 0.58, 6.7, 7.7, 8.5], "optB88-vdW": [-0.45, 0.52, 7.3, 8.3, 8.9], "RPBE": [-0.52, 0.57, 6.7, 7.8, 8.5], "log10_prefactor": 12.8}, {"step": "Ru(acac)(CO)2* → Ru(acac)(CO)* + CO*", "rev-vdW-DF2": [0.14, 0.37, 10.6, 11.3, 11.9], "r²SCAN+rVV10": [0.18, 0.37, 10.5, 11.3, 11.8], "optB88-vdW": [-0.04, 0.27, 11.5, 12.1, 12.5], "RPBE": [-0.89, 0.07, 13.0, 13.1, 13.1], "bonds_at_the_saddle": "Ru–C 2.89 Å", "log10_prefactor": 14.5}, {"step": "Ru(acac)(CO)* → Ru(acac)* + CO*", "rev-vdW-DF2": [0.16, 0.18, 10.5, 10.7, 10.9], "r²SCAN+rVV10": [0.18, 0.18, 11.6, 11.6, 11.6], "optB88-vdW": [0.14, 0.27, 9.5, 9.9, 10.2], "RPBE": [0.0, 0.83, 3.6, 5.0, 6.0], "bonds_at_the_saddle": "Ru–C 2.34 Å", "log10_prefactor": 12.3}, {"step": "Ru(acac)* → Ru(CH3C(O)CHC(CH2)O)* + H*", "rev-vdW-DF2": [-0.72, 0.23, 10.7, 10.9, 11.0], "r²SCAN+rVV10": [-0.91, 0.08, 12.4, 12.2, 12.1], "optB88-vdW": [-0.56, 0.43, 8.6, 9.2, 9.5], "RPBE": [0.11, 1.06, 1.9, 3.6, 4.8], "bonds_at_the_saddle": "C–H 1.39 Å", "log10_prefactor": 12.9}, {"step": "Ru(CH3C(O)CHC(CH2)O)* → Ru* + CH3C(O)CHC(CH2)O*", "rev-vdW-DF2": [-0.05, 0.51, 7.1, 8.0, 8.7], "r²SCAN+rVV10": [-0.1, 0.51, 7.1, 8.0, 8.7], "optB88-vdW": [0.04, 0.51, 7.1, 8.0, 8.7], "RPBE": [0.18, 0.55, 6.7, 7.7, 8.4], "bonds_at_the_saddle": "Ru–O 2.33 Å", "log10_prefactor": 12.5}, {"step": "CH3C(O)CHC(CH2)O* → CH2C(O)CHC(CH2)O* + H*", "times": "2", "rev-vdW-DF2": [-0.6, 0.17, 11.9, 12.1, 12.2], "r²SCAN+rVV10": [-0.65, 0.18, 11.8, 12.0, 12.1], "optB88-vdW": [-0.53, 0.25, 11.0, 11.3, 11.5], "RPBE": [-0.47, 0.27, 10.9, 11.2, 11.4], "bonds_at_the_saddle": "C–H 1.44 Å", "log10_prefactor": 13.5}, {"step": "CH2C(O)CHC(CH2)O* → CH2C(O)CHC(CH)O* + H*", "times": "2", "rev-vdW-DF2": [0.43, 0.96, 4.6, 6.2, 7.2], "r²SCAN+rVV10": [0.42, 0.98, 4.4, 6.0, 7.1], "optB88-vdW": [0.56, 1.09, 3.3, 5.0, 6.3], "RPBE": [0.59, 1.13, 2.9, 4.7, 6.0], "bonds_at_the_saddle": "C–H 1.65 Å", "log10_prefactor": 14.6}, {"step": "CH2C(O)CHC(CH)O* → CH2C(O)CHC(C)O* + H*", "times": "2", "rev-vdW-DF2": [-0.2, 0.45, 9.4, 10.1, 10.6], "r²SCAN+rVV10": [-0.29, 0.41, 9.9, 10.5, 10.9], "optB88-vdW": [-0.16, 0.5, 8.9, 9.7, 10.2], "RPBE": [-0.2, 0.45, 9.4, 10.1, 10.5], "bonds_at_the_saddle": "C–H 1.62 Å", "log10_prefactor": 14.0}, {"step": "CH2C(O)CHC(C)O* → CH2C(CH)O* + CCO*", "times": "2", "rev-vdW-DF2": [0.13, 0.92, 5.1, 6.7, 7.9], "r²SCAN+rVV10": [0.21, 1.06, 3.6, 5.5, 6.9], "optB88-vdW": [0.12, 0.91, 5.2, 6.8, 8.0], "RPBE": [-0.25, 0.66, 7.9, 9.1, 9.9], "bonds_at_the_saddle": "C–C 1.93 Å", "log10_prefactor": 14.9}, {"step": "CH2C(CH)O* → CH2C(C)O* + H*", "times": "2", "rev-vdW-DF2": [-0.27, 0.37, 10.2, 10.7, 11.1], "r²SCAN+rVV10": [-0.33, 0.36, 10.3, 10.8, 11.2], "optB88-vdW": [-0.23, 0.41, 9.7, 10.3, 10.8], "RPBE": [-0.22, 0.41, 9.7, 10.3, 10.8], "bonds_at_the_saddle": "C–H 1.61 Å", "log10_prefactor": 14.0}, {"step": "CH2C(C)O* → CCO* + CH2*", "times": "2", "rev-vdW-DF2": [-0.27, 0.54, 8.8, 9.7, 10.3], "r²SCAN+rVV10": [-0.24, 0.63, 7.9, 9.0, 9.7], "optB88-vdW": [-0.24, 0.61, 8.1, 9.1, 9.8], "RPBE": [-0.49, 0.41, 10.3, 10.9, 11.3], "bonds_at_the_saddle": "C–C 1.91 Å", "log10_prefactor": 14.5}, {"step": "CCO* → CO* + C*", "times": "4", "rev-vdW-DF2": [-0.63, 0.38, 9.0, 9.6, 10.0], "r²SCAN+rVV10": [-0.81, 0.31, 9.7, 10.2, 10.6], "optB88-vdW": [-0.62, 0.43, 8.4, 9.2, 9.7], "RPBE": [-0.59, 0.44, 8.4, 9.1, 9.6], "bonds_at_the_saddle": "C–C 1.76 Å", "log10_prefactor": 13.0}, {"step": "CO* → CO(g)", "times": "6", "rev-vdW-DF2": [2.03, 2.03, -5.3, -1.7, 0.8], "r²SCAN+rVV10": [2.22, 2.22, -7.3, -3.4, -0.6], "optB88-vdW": [1.99, 1.99, -4.8, -1.3, 1.1], "RPBE": [1.65, 1.65, -1.2, 1.7, 3.7], "log10_prefactor": 16.2}, {"step": "CH2* → CH* + H*", "times": "2", "rev-vdW-DF2": [-0.59, 0.07, 12.9, 12.9, 13.0], "r²SCAN+rVV10": [-0.65, 0.06, 13.0, 13.0, 13.0], "optB88-vdW": [-0.57, 0.08, 12.7, 12.8, 12.8], "RPBE": [-0.55, 0.07, 12.8, 12.9, 12.9], "bonds_at_the_saddle": "C–H 1.50 Å", "log10_prefactor": 13.5}, {"step": "C* + H* → CH*", "rev-vdW-DF2": [-0.05, 0.79, 4.9, 6.4, 7.5], "r²SCAN+rVV10": [0.04, 0.86, 4.2, 5.8, 7.0], "optB88-vdW": [-0.11, 0.79, 5.0, 6.4, 7.5], "RPBE": [-0.12, 0.78, 5.1, 6.6, 7.6], "bonds_at_the_saddle": "C–H 1.62 Å", "log10_prefactor": 13.4}, {"step": "CH* + C* → CHC*", "times": "3", "rev-vdW-DF2": [0.3, 1.35, -1.4, 1.1, 2.9], "r²SCAN+rVV10": [0.41, 1.48, -2.8, 0.0, 1.9], "optB88-vdW": [0.32, 1.36, -1.5, 1.1, 2.8], "RPBE": [0.26, 1.31, -0.9, 1.5, 3.2], "bonds_at_the_saddle": "C–C 2.12 Å", "log10_prefactor": 13.0}, {"step": "CHC* + H* → C2H2*", "times": "3", "rev-vdW-DF2": [0.07, 0.75, 5.4, 6.8, 7.8], "r²SCAN+rVV10": [0.15, 0.8, 4.9, 6.4, 7.5], "optB88-vdW": [0.02, 0.75, 5.4, 6.9, 7.8], "RPBE": [0.01, 0.74, 5.5, 6.9, 7.9], "bonds_at_the_saddle": "C–H 1.59 Å", "log10_prefactor": 13.4}, {"step": "C2H2* → C2H2(g)", "times": "3", "rev-vdW-DF2": [3.22, 3.22, -17.1, -11.2, -7.1], "r²SCAN+rVV10": [3.5, 3.5, -20.1, -13.7, -9.2], "optB88-vdW": [3.0, 3.0, -14.8, -9.3, -5.5], "RPBE": [2.42, 2.42, -8.7, -4.2, -1.1], "log10_prefactor": 17.1}, {"step": "2 H* → H2*, with no saddle by assumption", "times": "4", "note": "Many starts of H2* fell apart as they relaxed on the learned potential PET-MAD, so the simulation lets it split and rejoin with no saddle, beside any path that has one. DFT didn't test that.", "reaction_energy_eV": {"rev-vdW-DF2": 0.71, "r²SCAN+rVV10": 0.77, "optB88-vdW": 0.67, "RPBE": 0.66}}, {"step": "H2* → H2(g)", "times": "4", "rev-vdW-DF2": [0.52, 0.52, 9.1, 9.9, 10.5], "r²SCAN+rVV10": [0.69, 0.69, 7.3, 8.5, 9.3], "optB88-vdW": [0.44, 0.44, 9.9, 10.6, 11.1], "RPBE": [0.28, 0.28, 11.6, 12.0, 12.3], "log10_prefactor": 14.5}, {"step": "Ru* → Ru(s)", "reaction_energy_eV": {"rev-vdW-DF2": -1.34, "r²SCAN+rVV10": -1.37, "optB88-vdW": -1.26, "RPBE": -1.24}}]}]}, "competing_reactions": {"fastest_steps_of_each_reactant_and_ligand": {"Ru(acac)2(CO)2*": [{"step": "Ru(acac)2(CO)2* → Ru(CH3C(O)CHC(CH2)O)(acac)(CO)2* + H*", "values": "as above"}, {"step": "Ru(acac)2(CO)2* → Ru(acac)2(CO)* + CO*", "rev-vdW-DF2": [-1.41, 0.1, 11.3, 11.6, 11.8], "r²SCAN+rVV10": [-1.51, 0.24, 9.8, 10.4, 10.8], "optB88-vdW": [-1.33, 0.02, 12.2, 12.3, 12.4], "RPBE": [-0.73, 0.04, 12.0, 12.2, 12.3], "bonds_at_the_saddle": "Ru–C 2.38 Å", "log10_prefactor": 12.5}, {"step": "Ru(acac)2(CO)2* → Ru(acac)(CO)2* + acac*", "note": "Its top is the highest of several saddles.", "rev-vdW-DF2": [-1.73, 0.7, 5.7, 7.0, 8.0], "r²SCAN+rVV10": [-1.67, 0.76, 5.0, 6.5, 7.6], "optB88-vdW": [-1.52, 0.62, 6.5, 7.7, 8.6], "RPBE": [-0.88, 0.78, 4.8, 6.3, 7.4], "bonds_at_the_saddle": "Ru–O 2.09 Å", "log10_prefactor": 13.2}, {"step": "Ru(acac)2(CO)2* → Ru(acac)2(CO)2(g)", "rev-vdW-DF2": [2.88, 2.88, -10.0, -4.5, -0.7], "r²SCAN+rVV10": [3.7, 3.7, -18.8, -11.7, -6.8], "optB88-vdW": [2.76, 2.76, -8.8, -3.5, 0.2], "RPBE": [-0.52, 0.0, 13.0, 13.1, 13.1], "log10_prefactor": 20.8}], "acac*": [{"step": "acac* → CH3C(O)CHC(CH2)O* + H*", "rev-vdW-DF2": [-0.54, 0.24, 12.0, 12.2, 12.4], "r²SCAN+rVV10": [-0.72, 0.12, 13.0, 13.1, 13.1], "optB88-vdW": [-0.45, 0.34, 11.0, 11.4, 11.7], "RPBE": [-0.41, 0.34, 11.0, 11.4, 11.7], "bonds_at_the_saddle": "C–H 1.43 Å", "log10_prefactor": 14.4}], "CO*": [{"step": "CO* → CO(g)", "values": "as above"}, {"step": "CO* → C* + O*", "rev-vdW-DF2": [-0.25, 2.03, -8.7, -5.1, -2.5], "r²SCAN+rVV10": [-0.44, 2.07, -9.1, -5.4, -2.8], "optB88-vdW": [-0.18, 2.13, -9.8, -5.9, -3.2], "RPBE": [0.21, 2.42, -12.9, -8.5, -5.4], "bonds_at_the_saddle": "C–O 1.77 Å", "log10_prefactor": 12.8}]}, "the_precursor_alone": {"about": "One dose and purge of the precursor on the clean face at 400 °C, in rev-vdW-DF2's simulation.", "gases_given_off_less_taken_up_per_nm2": {"H2(g)": 13, "CO(g)": 11, "Ru(acac)2(CO)2(g)": -1.9}, "left_on_each_nm2": {"C2*": 5.2, "C*": 0.55, "CHC*": 0.12, "CH*": 0.067}, "one_of_its_routes": "Ru(acac)2(CO)2(g) → Ru(s) + 6 CO(g) + 7 H2(g) + 3 C2*", "steps": [{"step": "Ru(acac)2(CO)2(g) → Ru(acac)2(CO)2*", "values": "as above"}, {"step": "Ru(acac)2(CO)2* → Ru(CH3C(O)CHC(CH2)O)(acac)(CO)2* + H*", "values": "as above"}, {"step": "Ru(CH3C(O)CHC(CH2)O)(acac)(CO)2* → Ru(acac)(CO)2* + CH3C(O)CHC(CH2)O*", "values": "as above"}, {"step": "Ru(acac)(CO)2* → Ru(acac)(CO)* + CO*", "values": "as above"}, {"step": "Ru(acac)(CO)* → Ru(acac)* + CO*", "values": "as above"}, {"step": "Ru(acac)* → Ru(CH3C(O)CHC(CH2)O)* + H*", "values": "as above"}, {"step": "Ru(CH3C(O)CHC(CH2)O)* → Ru* + CH3C(O)CHC(CH2)O*", "values": "as above"}, {"step": "CH3C(O)CHC(CH2)O* → CH2C(O)CHC(CH2)O* + H*", "times": "2", "values": "as above"}, {"step": "CH2C(O)CHC(CH2)O* → CH2C(O)CHC(CH)O* + H*", "times": "2", "values": "as above"}, {"step": "CH2C(O)CHC(CH)O* → CH2C(O)CHC(C)O* + H*", "times": "2", "values": "as above"}, {"step": "CH2C(O)CHC(C)O* → CH2C(CH)O* + CCO*", "times": "2", "values": "as above"}, {"step": "CH2C(CH)O* → CH2C(C)O* + H*", "times": "2", "values": "as above"}, {"step": "CH2C(C)O* → CCO* + CH2*", "times": "2", "values": "as above"}, {"step": "CCO* → CO* + C*", "times": "4", "values": "as above"}, {"step": "CO* → CO(g)", "times": "6", "values": "as above"}, {"step": "CH2* → CH* + H*", "times": "2", "values": "as above"}, {"step": "Ru* → Ru(s)", "values": "as above"}, {"step": "CH* + C* → CHC*", "times": "3", "values": "as above"}, {"step": "CHC* → C2* + H*", "times": "3", "rev-vdW-DF2": [0.48, 1.31, 0.7, 2.9, 4.5], "r²SCAN+rVV10": [0.42, 1.31, 0.7, 2.9, 4.5], "optB88-vdW": [0.52, 1.35, 0.3, 2.6, 4.2], "RPBE": [0.55, 1.37, 0.0, 2.4, 4.0], "bonds_at_the_saddle": "C–H 1.60 Å", "log10_prefactor": 14.4}, {"step": "C* + H* → CH*", "values": "as above"}, {"step": "2 H* → H2*, with no saddle by assumption", "times": "7", "values": "as above"}, {"step": "H2* → H2(g)", "times": "7", "values": "as above"}]}, "by_thermodynamics": {"about": "Each reactant's most favourable overall reaction by itself or with the film, whatever its rate, among the calculated solids and this network's gases, by rev-vdW-DF2's free energy at 300 °C.", "Ru(acac)2(CO)2": {"reaction": "Ru(acac)2(CO)2(g) → Ru(s) + 11/2 C(s) + 3 CO2(g) + 7/2 CH4(g)", "electronic energy, and free energy at 200, 300 and 400 °C with each gas at 1 bar, in eV": {"rev-vdW-DF2": [-3.04, -6.67, -7.35, -8.02], "r²SCAN+rVV10": [-2.85, -6.47, -7.16, -7.82], "optB88-vdW": [-2.87, -6.49, -7.18, -7.85], "RPBE": [-3.36, -6.99, -7.67, -8.34]}, "agreement": "The functionals agree on the sign at 300 °C, where they differ by up to 0.51 eV, or 7% of its mean size."}, "Si2H6": {"reaction": "2 Ru(s) + Si2H6(g) → 2 RuSi(s) + 3 H2(g)", "electronic energy, and free energy at 200, 300 and 400 °C with each gas at 1 bar, in eV": {"rev-vdW-DF2": [-2.89, -3.89, -4.07, -4.26], "r²SCAN+rVV10": [-3.13, -4.13, -4.31, -4.5], "optB88-vdW": [-2.43, -3.43, -3.61, -3.8], "RPBE": [-2.54, -3.54, -3.72, -3.91]}, "agreement": "The functionals agree on the sign at 300 °C, where they differ by up to 0.70 eV, or 18% of its mean size."}}, "decomposition_in_the_gas": {"method": "Single points in Gaussian bases in our DFT code, on PBE0-D3(BJ) structures, for the single steps that a search with the learned potential OrbMol-v2 found likeliest. Saddles have transition-state theory's rates, and bonds that break without one a ceiling, from rejoining at every collision. The rates are for 10 Pa of the vapour in 100 Pa of N2, and are forward ones alone, so less is lost where the products rejoin. Surfaces, chains and routes of several steps aren't counted, and can be far faster. Against 5 measured rates of silanes' and aluminium alkyls' eliminations at high pressure, the rates were off by a mean factor of 18.1 in ωB97M-V, 19.8 in PBE0-D3(BJ) and 86.0 in r²SCAN-D4. As free-energy barriers, in ωB97M-V, 8 differences between them of over 0.2 eV (0.68 on average) were 29% off, and 100% had the right sign. So ωB97M-V missed our pass mark (tenfold, with differences under 50% off and 85% right in sign). No transition metal's rate was checked, nor the slowing at low pressure. These rates aren't in the simulation.", "Ru(acac)2(CO)2": {"fastest_at_400_°C": "Ru(acac)2(CO)2 → Ru(acac)2(CO) + CO", "log10 of a ceiling on the calculated channels' forward rate per second at 200, 300 and 400 °C": {"ωB97M-V": [0.8, 3.8, 5.8], "PBE0-D3(BJ)": [-1.2, 2.2, 4.5], "r²SCAN-D4": [-3.8, 0.0, 2.6], "ωB97M(2)": [-1.1, 2.2, 4.6], "CCSD(T)": [-0.4, 2.8, 5.1]}}, "Si2H6": {"fastest_at_400_°C": "Si2H6 → SiH4 + SiH2", "doubts": ["Some of these results are doubtful; see the notes after them."], "log10 of the calculated channels' forward rate per second at 200, 300 and 400 °C": {"ωB97M-V": [-7.6, -3.8, -1.2], "PBE0-D3(BJ)": [-9.8, -5.4, -2.5], "r²SCAN-D4": [-9.9, -5.5, -2.6], "ωB97M(2)": [-8.0, -4.1, -1.5], "CCSD(T)": [-8.0, -4.1, -1.5]}, "notes_on_the_results": {"doubts": ["This molecule is one of the check's. At 327 °C and high pressure, ωB97M-V's rate for single molecules is 25 times too fast."]}}}}, "simulated_growth": {"about": "Simulated every 25 °C. Growth is the metal's atoms a nm² in the last cycle, and counts from 0.15. It's unlimited, as in chemical vapour deposition, if it's over 30 or if a dose of the precursor by itself still deposits over a quarter as much after 200 to 1,900 s of it, on the shared steps, which lack any traps or routes that this cycle's add. That deposit may then still be changing, by tenfold or more. What one reactant deposits otherwise is named at about that share, and etching is a net loss of the metal. Such rates assume an endless supply of gas. Self-limited growth needn't be saturated, since the cycle may clear the residues that stop a reactant by itself. A window is where growth is self-limited, the metal's share of the deposit is within 9 at.% of the film's, the precursor doesn't go on depositing with its residues, and no foreign solid is named. One is named only if it's favoured at the end of every dose (in unlimited growth, of the precursor's), among the elements and the incomplete set of compounds, nearly all binary, that were calculated. The face also has to hold over one atom a nm² of each of its foreign elements, even if only in whole ligands, so a solid may be favoured within a window too. Of several, the one that gains most for each of its atoms is named, though another may be more stable. All four functionals put every checked deposition from a halide, a carbonyl or RuO4 too far uphill, by about half of its enthalpy's mean size, so a lack of growth, or etching, may be false even where they agree.", "doubt": "The precursor's carbon has no sink in the model's main runs, so any that stays shuts the face, and limits the growth by assumption. A lack of deposition by the precursor alone, or a window's upper end, is therefore no sign that it's stable. In the other limit, if its carbon can also become graphite with no barrier, which may be too easy, the precursor alone first goes on depositing at 175 °C in rev-vdW-DF2. Only bare C atoms and chains become graphite, so any other fragments can jam the face, and delay that by over 100 K.", "rev-vdW-DF2": {"outcomes": {"50 to 125 °C": "no growth of Ru, with solid Ru2Si3 favoured", "150 to 625 °C": "no growth of Ru, with solid SiC favoured", "650 °C": "no growth of Ru, with solid Ru2Si3 favoured"}, "°C": [100, 150, 200, 250, 300, 350, 400], "Ru in a cycle": [0, 0, 0, 0, 0, 0, 0], "Ru from the precursor alone, with no sink for its carbon": [0, 0, 0, 0, 0, 0, 0], "Ru from the precursor alone, if its residues can form solids, and its carbon graphite, with no barrier": [0, 0.061, 2.5, 49, 460, 2900, 14000], "C left in broken ligands by its first dose": [12, 14, 18, 14, 12, 12, 11], "at_400_°C_where_the_cycles_give_no_growth": {"left_on_each_nm2": {"Si*": 16, "C2*": 5.6, "C*": 0.39}, "most_limiting_step": "The face is still slowly filling with C, of which the doses remove less than they bring."}}, "r²SCAN+rVV10": {"outcomes": {"50 to 150 °C": "no growth of Ru, with solid Ru2Si3 favoured", "175 to 650 °C": "no growth of Ru, with solid SiC favoured"}, "°C": [100, 150, 200, 250, 300, 350, 400], "Ru in a cycle": [0, 0, 0, 0, 0, 0, 0], "Ru from the precursor alone, with no sink for its carbon": [0, 0, 0, 0, 0, 0, 0], "Ru from the precursor alone, if its residues can form solids, and its carbon graphite, with no barrier": [0, 0.011, 0.47, 11, 160, 1400, 8300], "C left in broken ligands by its first dose": [13, 12, 16, 16, 12, 12, 12], "at_400_°C_where_the_cycles_give_no_growth": {"left_on_each_nm2": {"Si*": 17, "C2*": 5.8, "C*": 0.2}, "most_limiting_step": "The face is still slowly filling with C, of which the doses remove less than they bring."}}, "optB88-vdW": {"outcomes": {"50 °C": "no growth of Ru, with solid Ru2Si3 favoured", "75 to 650 °C": "no growth of Ru, with solid SiC favoured"}, "°C": [100, 150, 200, 250, 300, 350, 400], "Ru in a cycle": [0, 0, 0, 0, 0, 0, 0], "Ru from the precursor alone, with no sink for its carbon": [0, 0, 0, 0, 0, 0, 0], "Ru from the precursor alone, if its residues can form solids, and its carbon graphite, with no barrier": [0, 0.21, 8.0, 130, 960, 4900, 22000], "C left in broken ligands by its first dose": [12, 15, 17, 12, 12, 11, 11], "at_400_°C_where_the_cycles_give_no_growth": {"left_on_each_nm2": {"Si*": 16, "C2*": 5.5, "C*": 0.42}, "most_limiting_step": "The face is still slowly filling with C, of which the doses remove less than they bring."}}, "RPBE": {"outcomes": {"50 to 650 °C": "no growth of Ru, with solid Ru2Si3 favoured"}, "°C": [100, 150, 200, 250, 300, 350, 400], "Ru in a cycle": [0, 0, 0, 0, 0, 0, 0], "Ru from the precursor alone, with no sink for its carbon": [0, 0, 0, 0, 0, 0, 0], "Ru from the precursor alone, if its residues can form solids, and its carbon graphite, with no barrier": [0, 0, 0, 0, 0, 0, 0], "C left in broken ligands by its first dose": [0, 0, 0, 0, 0, 0, 0], "at_400_°C_where_the_cycles_give_no_growth": {"left_on_each_nm2": {"Si*": 16}, "most_limiting_step": "Ru(acac)2(CO)2* → Ru(CH3C(O)CHC(CH2)O)(acac)(CO)2* + H*, in the dose and purge of Ru(acac)2(CO)2. Its barrier on the bare face is 0.06 eV. Made ten times faster both ways, it raises the growth a few cycles later from 1.2e-07 to 2.2e-07, the most of 27 tried that pile up no residue. Over the last 20 of 200 more cycles the mean growth is 2.2e-07 with that haste, and 1.2e-07 without."}}, "rev-vdW-DF2, if every adsorbate crowds every other": {"50 to 175 °C": "no growth of Ru, with solid C favoured", "200 to 650 °C": "no growth of Ru, with solid Ru2Si3 favoured"}}, "one_simulated_cycle": {"about": "Cycle 100 of rev-vdW-DF2's simulation at 400 °C, on each nm². Only the largest amounts are given.", "doses": [{"dose": "Ru(acac)2(CO)2", "gases_given_off_less_taken_up": {}, "left_after_its_purge": {"Si*": 16, "C2*": 5.6, "C*": 0.39}}, {"dose": "Si2H6", "gases_given_off_less_taken_up": {}, "left_after_its_purge": {"Si*": 16, "C2*": 5.6, "C*": 0.39}}]}, "simulated_window_up_to_400_°C": {"rev-vdW-DF2": "none", "r²SCAN+rVV10": "none", "optB88-vdW": "none", "RPBE": "none", "agreement": "No functional has one.", "rev-vdW-DF2, if every adsorbate crowds every other": "none"}}